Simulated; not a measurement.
{"formula": "BaMgO2", "space_group": "Cmcm", "property": "point defect", "of": {"defect": "N on O's site", "site": ["O", "4c", 0, 0.6887, 0.25]}, "method": {"name": "r²SCAN supercell at one k-point, searched from several starting structures in PBEsol, relaxed in VASP, given its energies by single points in our DFT code, corrected for its size, and set against HSE06's band edges", "program": "VASP 6.6.1 for the supercells' structures, with our DFT code for their energies, our DFT code for the band edges and the permittivity, and pydefect 0.10.1 for the correction", "known_error": "Twenty-four acceptors' levels were 0.26 eV from measured ones on average, and mostly too deep; formation energies were 0.5 eV off for Schottky and Frenkel pairs, nearly all in halides, and a like calculation of neutral oxygen vacancies was 0.8 eV off. All those tests but the oxygen vacancies' had VASP's energies for the supercells, and not our DFT code's. The cells weren't relaxed again in our DFT code, which would usually change the energies only slightly. A capture's relaxation and emission peak are more sensitive to that."}, "notes": ["Charges from +1 to −1 were calculated, in a supercell of 48 atoms whose images lie 10.0 Å apart. There, at one mean-value k-point, away from Γ, VASP relaxed eleven defect structures with PBEsol, and then, with r²SCAN, the best at each charge that the defect held. A relaxation stops, often at its first step in the second functional, once it is predicted to gain under 4 meV more in the first or 8 meV in the second, and that gain is counted. One that runs out of steps may have up to 50 meV left. The size correction (after Kumagai and Oba) uses a static permittivity of 13 to 21 by axis. Of two sites it is on the one that is lowest at a charge of −1, by 0.28 eV in PBEsol. Its other charges were started only there, and on another site its levels may differ.", "Each charge's spin was chosen at a k-point that splits degenerate levels, and in PBEsol unless another came close there, so a higher one may be the true one. Only the nearest neighbours are listed, so longer bonds may be left out. HSE06 often makes so wide a gap too narrow, by a few tenths of an eV or, in the widest, by over 2 eV, so levels may lie further from one edge or both than is given, and one just inside the true gap may be missed. The edges' error also passes into the formation energies of charged states, and of those with a shallow or localised carrier.", "The remaining notes are on the crystal's structure and ground state.", "The gap in r²SCAN is typically 20 to 30% too narrow, by our tests."], "caution": "Some of these results are doubtful; see the notes after them.", "structure": {"cell": {"a": 3.484, "b": 12.075, "c": 5.985}, "sites": [["Ba", "4c", 0, 0.3717, 0.25], ["Mg", "4c", 0, 0.1039, 0.25], ["O", "4a", 0, 0, 0], ["O", "4c", 0, 0.6887, 0.25]], "relaxed_in": "r²SCAN", "starting_structure": "a calculated one from the Open Quantum Materials Database"}, "values": {"host_band_gap_eV": 4.68, "stable_charges": [1, 0, -1], "transition_levels": [{"charges": "+1/0", "above_valence_band_eV": 1.31, "below_conduction_band_eV": 3.37}, {"charges": "0/-1", "above_valence_band_eV": 2.56, "below_conduction_band_eV": 2.12}], "formation_energy_with_fermi_level_at_valence_band_top_eV": {"+1": -0.07, "0": 1.24, "-1": 3.8}, "formation_energy_with_fermi_level_in_mid_gap_eV": 1.24, "growth_for_these_energies": {"favours_the_defect": "most", "chemical_potentials_from_elements_at_0_K_eV": {"N": -1.03, "O": -5.1}, "in_equilibrium_with": ["the phases into which the crystal would decompose, in its place", "N₂ gas at 1000 K and 1 bar", "solid MgO from the Materials Project", "solid Mg₃N₂ from the Materials Project"]}, "unpaired_electrons": {"+1": 2, "0": 1, "-1": 0}, "capture_of_a_carrier": {"charge_before": -1, "captures": "hole", "zero_phonon_line_eV": 2.56, "relaxation_energy_eV": 0.89, "mean_phonon_energy_meV": 44, "huang_rhys_factor": 20.1, "classical_barrier_to_nonradiative_capture_eV": 0.78, "emission_peak_if_radiative_eV": 1.67, "emission_width_at_300_K_eV": 0.56}}, "ground_state": {"method": "r²SCAN", "program": "our DFT code", "energy_above_hull_meV_per_atom": 72, "magnetic_order": "none"}, "notes_on_the_results": {"notes": ["Aligned by the mean electrostatic potential, HSE06's valence-band top lies 0.77 eV below r²SCAN's, and its conduction-band bottom 0.25 eV above r²SCAN's, whose gap is 3.66 eV with the supercell's settings. Unless it is said below, a deep level stays put while those edges move, so its depth changes by that edge's shift.", "The formation energies and levels are from single points in our DFT code with r²SCAN, at the same k-point, on the structures that VASP relaxed: the perfect cell's and the defect's at charges of +1, 0 and −1. The elements' energies are our DFT code's too, as the chemical potentials are. The structures, the spins, the orbitals that decide which states count and the relaxation that follows a capture are VASP's. So are r²SCAN's own gap and band edges above, and the energy by which the perfect crystal traps a carrier, which therefore compares only roughly with the energies here.", "At a charge of −1, it has 2 Mg at 2.06 Å and 3 Ba at 2.71 to 2.99 Å, where O had 2 Mg at 2.02 Å and 3 Ba at 2.81 to 3.08 Å. At a charge of 0, with one unpaired electron and 84% of the atoms' spin on one N, it has 2 Mg at 2.11 Å and 3 Ba at 2.85 to 2.98 Å, where O had 2 Mg at 2.02 Å and 3 Ba at 2.81 to 3.08 Å. At a charge of +1, with two unpaired electrons and 78% of the atoms' spin on one N, it has 2 Mg at 2.16 Å and 4 Ba at 3.01 to 3.14 Å, where O had 2 Mg at 2.02 Å and 4 Ba at 2.81 to 3.08 Å.", "These energies put the crystal 72 meV per atom above its competing phases of other formulas, so it is taken as level with them, which narrows the chemical potentials' range or fixes them.", "At a charge of −1 the defect can capture a hole from the valence-band top, which frees 2.56 eV. The atoms then move, by 2.2 amu^½ Å in mass-weighted distance, and give 0.89 eV to phonons, so the emission peaks at 1.67 eV. Of that relaxation, 0.45 eV is the correction for the cell's size, mostly for the ions' polarisation beyond it. The motion and its forces are only those within the cell. By the forces that set off that motion, the phonons' mean energy is 44 meV, and so the Huang–Rhys factor is 20. That makes the band 0.47 eV wide at half its height in the cold, and 0.56 eV at 300 K. The two states' parabolas cross 0.78 eV up, which is the classical barrier to capture without light. Any error in HSE06's gap passes into these energies. Stiff modes rule the phonons' mean energy, so the Huang–Rhys factor is a lower bound. The hole is taken from its band's edge, though by this method it first traps itself in this crystal, by 0.39 eV, which would lower the zero-phonon line by as much. In our tests in GaN, this method's emission peaks were 0.15 to 0.9 eV too low.", "N₂ and O₂ are taken as no richer than at 1000 K and 1 bar, and all else is at 0 K. With the Fermi level less than 0.07 eV above the valence-band top, or less than 0.88 eV below the conduction-band bottom, its energy is below zero, so it would form until it had pushed the Fermi level back. No growth is in equilibrium with so unstable a crystal. Its own atoms' chemical potentials are on average 0.07 eV higher than those that are used, and one element's may be many times that, which would shift the formation energies, but not the levels.", "The remaining notes are on the crystal's structure and ground state.", "The crystal's relaxation began in space group Pnma with 16 atoms in the primitive cell, and ended within 0.03 Å of the higher symmetry of space group Cmcm.", "Another structure of this formula, one from the Materials Project in space group P3_121, lies 17 meV per atom below the crystal."]}, "run_times": {"this_property": ["Our DFT code, r²SCAN single point (8 atoms, 80 k-points): 7 s on 4 vCPUs (Intel Xeon).", "Our DFT code, HSE06 single point with band energies (8 atoms, 48 k-points, bands at 1 k-point): 15 s on 16 vCPUs (Intel Xeon).", "Our DFT code, r²SCAN single point with band energies (8 atoms, 162 k-points, bands at 4 k-points): 9 s on 4 vCPUs (Intel Xeon).", "Our DFT code, r²SCAN DFPT Γ-point phonons, permittivity and Born charges with their ground state (8 atoms, 80 k-points, further k-points of its own for the field's response): 12 s on 16 vCPUs (AMD EPYC).", "pydefect, finite-size charge corrections, 12 runs: 1 to 3 s each on 4 vCPUs, summing to 25 s.", "Our DFT code, r²SCAN single point, 4 runs (48 atoms, 1 k-point): from 19 s to 72 s (spin-polarised) on 4 vCPUs (Intel Xeon), summing to 2.7 min.", "Its runs, timed or not, include those on the perfect crystal, and any on an element, but not those behind its hull of competing phases."]}}